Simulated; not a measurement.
{"formula": "ScMoGa", "space_group": "Imma", "property": "relaxed structure and formation energy", "method": {"name": "r²SCAN", "program": "dft", "known_error": "On alloys and other crystals with few anions or none in our tests, it missed measured formation enthalpies by 0.05 eV per atom and volumes by 1.5% on average. Its competing phases and elements may have used any of our builds. Put on one zero, their energies agreed within 0.13 meV per atom in nine of ten, but about one magnetic run in fifty ended in another state."}, "notes": ["A learned potential took the relaxation's first steps, and DFT finished it. No distortion of lower symmetry was looked for, except any that an order of spins or orbitals brings, so the crystal may be unstable against one.", "The hull is built from a list of measured and predicted phases of these elements, in the same method. Most of those were relaxed by a learned potential and then loosely by DFT, which in a few left the potential's cell as it was.", "In our tests the cohesive energies of 22 transition metals missed by 0.4 eV per atom on average, and a compound carries its elements' errors in proportion.", "The states at the Fermi level are averaged over about 0.1 eV.", "The formation energy is relative to hcp Sc (ferromagnetic in r²SCAN, unlike the real metal; the moments lower that metal by about 40 meV per Sc atom), bcc Mo and α-Ga.", "Our list of phases has no other structure of this formula, so none was compared."], "values": {"formation_energy_eV_per_atom": -0.382, "energy_above_hull_meV_per_atom": 74, "cohesive_energy_eV_per_atom": 4.55, "band_gap_eV": 0.0, "states_at_fermi_level_per_eV_per_atom": 0.65, "unenhanced_sommerfeld_coefficient_mJ_per_K2_per_mol_of_atoms": 1.54, "density_g_per_cm3": 6.63, "volume_Å3_per_atom": 17.57, "magnetic_order": "none", "dimensions_of_bonding": 3, "is_polar": false, "nearest_neighbours_Å": {"Mo–Mo": 2.58, "Ga–Ga": 2.66, "Sc–Ga": 3.04}, "neighbours": {"Sc": "6 Ga (4 at 3.04 and 2 at 3.23 Å), 6 Mo (2 at 3.09 and 4 at 3.13 Å) and 4 Sc (2 at 3.20 and 2 at 3.30 Å)", "Mo": "2 Mo at 2.58 Å, 4 Ga at 2.67 Å and 6 Sc (2 at 3.09 and 4 at 3.13 Å) [icosahedron]", "Ga": "2 Ga at 2.66 Å, 4 Mo at 2.67 Å and 6 Sc (4 at 3.04 and 2 at 3.23 Å) [icosahedron]"}, "lowest_mixture_of_other_formulas": [{"formula": "ScGa", "space_group": "Cmcm", "share_of_atoms": 0.667, "formation_energy_eV_per_atom": -0.683, "structure_is_from": "the Materials Project"}, {"formula": "Mo", "share_of_atoms": 0.333}], "energy_above_that_mixture_meV_per_atom": 74}, "structure": {"cell": {"a": 5.162, "b": 5.33, "c": 7.666}, "sites": [["Sc", "4e", 0, 0.25, 0.616], ["Mo", "4c", 0.25, 0.25, 0.25], ["Ga", "4a", 0, 0, 0]], "relaxed_in": "r²SCAN", "before_relaxation": {"source": "a calculated one from the Alexandria database", "space_group": "Imma", "cell": {"a": 5.205, "b": 5.357, "c": 7.676}, "sites": [["Sc", "4e", 0, 0.25, 0.617], ["Mo", "4c", 0.25, 0.25, 0.25], ["Ga", "4a", 0, 0, 0]]}}, "notes_on_the_results": {"notes": ["No lower state came from starting with parallel or opposed spins."]}, "run_times": {"relaxation_and_ground_state": ["The learned potential PET-MAD, first guess at the structure, which DFT may not use (6 atoms): 12 s on 4 vCPUs (AMD EPYC).", "r²SCAN single point, 11 runs: from 7 s (6 atoms, 300 k-points, light settings) to 35 s (12 atoms, 150 k-points, spin-polarised, light settings) on 4 vCPUs (AMD EPYC), summing to 2.8 min.", "r²SCAN single point, 2 runs (12 atoms, 192 k-points, spin-polarised, light settings): 16 to 17 s each on 16 vCPUs (AMD EPYC).", "r²SCAN relaxation (6 atoms, 384 k-points, 5 steps): 17 s on 4 vCPUs (AMD EPYC).", "r²SCAN single point with band energies (6 atoms, 432 k-points, bands at 322 k-points): 9 s on 16 vCPUs (AMD EPYC).", "Together these used 24 vCPU-minutes."]}}